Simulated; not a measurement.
{"formula": "Sr5InGe2", "space_group": "I4/mcm", "property": "electric field gradients and quadrupole couplings", "method": {"name": "r²SCAN", "program": "dft", "known_error": "In our tests on 74 crystals, none a known magnet or with a U, 83 quadrupole couplings lay typically 10% from the measured ones, but small ones can be far off, and in four salts with nearly degenerate d orbitals Fe's Mössbauer splittings were mostly 1.6 to 3 times too large."}, "notes": ["The gradients are for atoms at rest. Vzz is the tensor's principal value of largest size. A coupling is the size of eQVzz/h, for the isotope's tabulated quadrupole moment Q (Stone, IAEA, INDC(NDS)-0833, 2021). A site's number counts its element's sites in the structure's order.", "Spin–orbit coupling is left out, which can move the gradients at and beside In. In our tests it moved some heavy elements' by next to nothing, and Bi's in Bi₂Se₃ by over half.", "The gradients are those of the magnetic state, whose order, uneven filling of the orbitals or slight distortion can give a site a gradient or an asymmetry that the structure's symmetry forbids. Where it makes a site's atoms differ, the largest is given. An NQR line leaves out the hyperfine field of that order, which would split it."], "caution": "Some of these results are doubtful; see the notes after them.", "values": {"sites": {"Sr1": {"Vzz_1e21_V_per_m2": 6.9, "asymmetry": 0.0, "isotope": "87Sr", "quadrupole_coupling_size_MHz": 50.9, "highest_NQR_line_MHz": 8.48}, "Sr2": {"Vzz_1e21_V_per_m2": 3.14, "asymmetry": 0.59, "isotope": "87Sr", "quadrupole_coupling_size_MHz": 23.2, "highest_NQR_line_MHz": 3.75}, "In": {"Vzz_1e21_V_per_m2": -12.7, "asymmetry": 0.0, "Vzz_axis": "along c", "isotope": "115In", "quadrupole_coupling_size_MHz": 237, "highest_NQR_line_MHz": 39.5}, "Ge": {"Vzz_1e21_V_per_m2": 10.9, "asymmetry": 0.45, "isotope": "73Ge", "quadrupole_coupling_size_MHz": 51.7, "highest_NQR_line_MHz": 8.48}}}, "structure": {"cell": {"a": 8.318, "c": 16.331}, "sites": [["Sr", "4c", 0, 0, 0], ["Sr", "16l", 0.1755, 0.6755, 0.1346], ["In", "4a", 0, 0, 0.25], ["Ge", "8h", 0.3881, 0.8881, 0]], "relaxed_in": "r²SCAN", "starting_structure": "a calculated one from the Alexandria database"}, "ground_state": {"method": "r²SCAN", "program": "dft", "energy_above_hull_meV_per_atom": 18, "magnetic_order": "antiferromagnetic"}, "notes_on_the_results": {"notes": ["By Löwdin's projections, In's p orbital along the axis of Vzz holds 0.97 electrons, and the two across it 0.81 each on average. These counts move charge from anions to cations, so they compare only between sites with like neighbours, and to about 0.03 electron. In our tests an imbalance of under 0.2 electron followed the gradient poorly.", "At Sr1, Sr2 and Ge, a coarser mesh of k-points may change the gradient by up to a quarter, or by 0.04 × 10²¹ V/m² where it is small.", "The remaining notes are on the crystal's structure and ground state.", "DFT often gives a metal weak moments that the real one lacks, so this one's may not be real."]}, "run_times": {"this_property": ["r²SCAN single point with electric field gradients, 2 runs (32 atoms, spin-polarised): 54 s (75 k-points) and 86 s (100 k-points) on 16 vCPUs (AMD EPYC).", "r²SCAN single point (32 atoms, 72 k-points, spin-polarised): 94 s on 16 vCPUs (AMD EPYC).", "Together these used 62 vCPU-minutes."]}}